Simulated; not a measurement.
{"title": "The residual resistivity of Cu (fcc) with C between the sites, 5.8 for each 100 of all its sites", "composition, at.%": {"Cu": 94.5, "C": 5.5}, "the perfect crystal": "Cu (fcc), Fm-3m (225)", "series": ["The residual resistivity of Cu (fcc) with C between the sites", "The residual resistivity of Cu (fcc) with defects, about 6 for each 100 of all the crystal's sites", "The residual resistivity of conductors with C between the sites, about 6 for each 100 of all the crystal's sites"], "method": "The Kubo–Greenwood formula, summed by our own script on the levels and velocities of plane-wave PAW DFT in VASP 6.6.1, in r²SCAN, PBEsol and LDA, all on structures that PBEsol relaxed at 520 eV on 2×2×2 k-points. Each method has one self-consistent run on each cell, on 8 other inequivalent k-points, at 400 eV, with a Gaussian smearing of 0.1 eV and the PBE PAW datasets C and Cu. The runs have no spin, and no moments were tried. A periodic cell conducts perfectly by itself, so each one's conductivity, as a mean over directions, was summed with an added scattering rate η of 0.1 to 0.5 eV (a Lorentzian's half width), and fitted to 1/(ρ + aη) + cη. The result is the cells' mean ρ, and the extrapolation is our own. The atoms are at rest, so it leaves out phonons, as well as grain boundaries, surfaces, spin–orbit coupling and localisation beyond the cell.", "structures found by": "Three supercells of different shapes each had 208 Cu sites. In each, 12 C atoms were put at random, but at least 2.45 Å apart, on images of one place. That place is the lowest that the learned potential PET-MAD found for a lone one, by relaxing it from 3 holes and points between neighbours. Each cell was shaken and relaxed on PET-MAD, and PBEsol then relaxed its atoms and its cell. The disorder is frozen in, and wasn't annealed. We didn't calculate whether the crystal would hold so much, or would hold it in this form, so a real film may instead have other defects, clusters or a second phase.", "our tests": "We compared about 680 of our results with about 3 defects for each 100 sites, in PBEsol, with the dilute limit by another method and program, which they needn't match exactly. In hosts with ample carriers, about 530 defects with no spin gave a median of 0.99 times that limit, with four fifths between 0.78 and 1.22 times, and all between 0.3 and 2.5. Another 70 weak scatterers, whose limit is under 5 µΩ·cm, gave 0.8 to 2.3 times, and 34 that were run with spin 0.2 to 1.9. In semimetals and other hosts with few carriers, 46 gave 0.1 to 3.3 times. That leaves out the cases that we call unresolved and ten whose guests lay in another place, and no larger amount was compared. The functionals share these errors, so their spread is no bound on them.", "lab check": "This method narrowly passed its lab check on crystals. r²SCAN (or PBEsol, for three with moments) was off by a factor of 1.32 on average, where our limit for passing is 1.35, against the measured residual resistivities of 21 crystals with 2 to 26% of vacancies or solutes. It gave 0.6 to 1.3 times the measured value, but 3.5 times for one nitride whose perfect crystal is unstable. It put in the right order all ten pairs that differ only in amount, and whose measured values differ by over 20%. None had interstitials or exchanged atoms, and none was of NiAl, TiN, Ru, Mo, Rh or Ir.", "results": {"r²SCAN": {"the residual resistivity, in µΩ·cm": 45.5, "the same from each cell alone, µΩ·cm": [48.7, 43.1, 44.8], "the same from η of 0.2 to 0.6 eV, µΩ·cm": 46.6, "the same for the perfect crystal, which should give zero, µΩ·cm": 0.0, "states at the Fermi level, per eV and atom": 0.3, "the perfect crystal's states there": 0.29}, "PBEsol": {"the residual resistivity, in µΩ·cm": 44.3, "the same from each cell alone, µΩ·cm": [47.3, 41.9, 43.9], "the same from η of 0.2 to 0.6 eV, µΩ·cm": 45.5, "the same for the perfect crystal, which should give zero, µΩ·cm": 0.0, "states at the Fermi level, per eV and atom": 0.32, "the perfect crystal's states there": 0.31}, "LDA": {"the residual resistivity, in µΩ·cm": 44.4, "the same from each cell alone, µΩ·cm": [47.3, 41.8, 44.1], "the same from η of 0.2 to 0.6 eV, µΩ·cm": 45.6, "the same for the perfect crystal, which should give zero, µΩ·cm": 0.0, "states at the Fermi level, per eV and atom": 0.31, "the perfect crystal's states there": 0.31}}, "the methods' range, as % of their mean": 3, "the resistivity over the number of defects for each 100 of all the sites, µΩ·cm": {"r²SCAN": 7.9, "PBEsol": 7.7, "LDA": 7.7}, "each element's rough share of the states at the Fermi level within the atoms' spheres, in r²SCAN, %": {"Cu": 95, "C": 5}, "the relaxed cells, in PBEsol": {"density, g/cm³": 8.99, "the perfect crystal's density, g/cm³": 9.32, "swelling over the perfect crystal with as many sites, % by volume (unsure by 0.5 points or more)": 4.8, "a guest's mean number of host atoms within 1.25 times its distance from the second nearest": {"Cu": 6.0}, "the largest principal strain of any cell against the perfect crystal, at equal volumes, % (unsure by up to 2 points)": 0.4, "rms move of the atoms from their sites, Å": 0.08, "shortest and typical distance from an atom of the first element to the nearest of the second, Å": {"C–C": [2.78, 3.38], "C–Cu": [1.87, 1.88], "Cu–Cu": [2.44, 2.49]}}, "the first cell": {"vectors, Å": [[3.623, -9.07, 9.036], [3.619, -7.252, -10.837], [12.677, 5.442, 0.002]], "atoms, Å": [["C", 10.87, -5.56, 0.08], ["C", 10.86, 0.03, 1.83], ["C", 7.34, -1.72, 3.63], ["C", 16.27, -5.43, -5.41], ["C", 10.87, -10.91, 1.79], ["C", 10.87, -3.53, -1.9], ["C", 5.36, -3.7, 3.62], ["C", 3.7, -7.3, 1.72], ["C", 9.11, -7.3, 3.61], ["C", 3.62, -1.8, 0.0], ["C", 10.85, -3.57, -9.0], ["C", 14.4, -1.82, 3.71], ["Cu", 16.27, -3.56, -9.04], ["Cu", 16.32, -5.37, -7.32], ["Cu", 16.3, -7.35, -5.34], ["Cu", 14.51, -10.88, -3.6], ["Cu", 16.31, -9.09, -3.55], ["Cu", 18.14, -7.27, -3.54], ["Cu", 14.5, -12.68, -1.89], ["Cu", 16.33, -10.86, -1.81], ["Cu", 18.12, -9.07, -1.8], ["Cu", 10.83, -5.47, -9.06], ["Cu", 12.77, -3.57, -9.01], ["Cu", 14.5, -1.77, -9.03], ["Cu", 8.99, -8.98, -7.19], ["Cu", 10.81, -7.1, -7.2], ["Cu", 12.66, -5.4, -7.2], ["Cu", 14.49, -3.56, -7.22], ["Cu", 9.02, -10.89, -5.29], ["Cu", 10.87, -9.07, -5.29], ["Cu", 12.65, -7.25, -5.36], ["Cu", 14.37, -5.42, -5.39], ["Cu", 16.28, -3.5, -5.4], ["Cu", 9.04, -12.72, -3.58], ["Cu", 10.86, -10.9, -3.57], ["Cu", 12.69, -9.08, -3.57], ["Cu", 14.47, -7.27, -3.58], ["Cu", 16.31, -5.45, -3.5], ["Cu", 9.03, -14.5, -1.79], ["Cu", 10.84, -12.72, -1.82], ["Cu", 12.68, -10.88, -1.82], ["Cu", 14.51, -9.06, -1.81], ["Cu", 16.31, -7.28, -1.8], ["Cu", 14.53, -10.74, 0.01], ["Cu", 16.34, -9.04, 0.0], ["Cu", 18.11, -7.27, -0.01], ["Cu", 5.38, -7.21, -9.01], ["Cu", 7.21, -5.44, -9.03], ["Cu", 8.94, -3.62, -9.04], ["Cu", 5.39, -8.98, -7.21], ["Cu", 7.21, -7.2, -7.19], ["Cu", 9.0, -5.43, -7.2], ["Cu", 10.87, -3.62, -7.09], ["Cu", 12.7, -1.75, -7.2], ["Cu", 14.48, 0.02, -7.22], ["Cu", 5.51, -10.86, -5.35], ["Cu", 7.21, -9.02, -5.38], ["Cu", 9.03, -7.22, -5.37], ["Cu", 10.87, -5.44, -5.39], ["Cu", 12.71, -3.58, -5.42], ["Cu", 14.48, -1.76, -5.41], ["Cu", 7.23, -10.88, -3.57], ["Cu", 9.02, -9.06, -3.59], ["Cu", 10.85, -7.27, -3.6], ["Cu", 12.68, -5.45, -3.61], ["Cu", 14.5, -3.6, -3.61], ["Cu", 7.24, -12.7, -1.8], ["Cu", 9.02, -10.9, -1.84], ["Cu", 10.85, -9.1, -1.86], ["Cu", 12.7, -7.28, -1.83], ["Cu", 14.51, -5.47, -1.8], ["Cu", 16.3, -3.63, -1.82], ["Cu", 7.23, -14.5, 0.0], ["Cu", 9.02, -12.72, -0.03], ["Cu", 10.83, -10.87, -0.12], ["Cu", 12.7, -9.06, -0.03], ["Cu", 14.52, -7.29, -0.01], ["Cu", 16.31, -5.49, -0.02], ["Cu", 12.78, -10.84, 1.83], ["Cu", 14.53, -9.01, 1.82], ["Cu", 16.33, -7.25, 1.8], ["Cu", 3.6, -7.2, -7.22], ["Cu", 5.39, -5.45, -7.22], ["Cu", 7.19, -3.75, -7.21], ["Cu", 5.41, -7.22, -5.39], ["Cu", 7.21, -5.45, -5.39], ["Cu", 9.02, -3.63, -5.41], ["Cu", 10.9, -1.75, -5.41], ["Cu", 12.68, 0.04, -5.41], ["Cu", 5.43, -9.04, -3.59], ["Cu", 7.22, -7.25, -3.61], ["Cu", 9.02, -5.46, -3.63], ["Cu", 10.85, -3.61, -3.78], ["Cu", 12.7, -1.77, -3.63], ["Cu", 14.48, 0.02, -3.62], ["Cu", 5.43, -10.89, -1.78], ["Cu", 7.22, -9.09, -1.82], ["Cu", 9.01, -7.29, -1.84], ["Cu", 10.86, -5.5, -1.88], ["Cu", 12.79, -3.62, -1.83], ["Cu", 14.49, -1.79, -1.85], ["Cu", 7.22, -10.91, -0.02], ["Cu", 9.01, -9.11, -0.06], ["Cu", 10.85, -7.42, -0.08], ["Cu", 12.79, -5.48, 0.01], ["Cu", 14.51, -3.65, -0.02], ["Cu", 7.22, -12.73, 1.81], ["Cu", 8.94, -10.94, 1.79], ["Cu", 10.88, -9.0, 1.82], ["Cu", 12.72, -7.27, 1.82], ["Cu", 14.52, -5.49, 1.81], ["Cu", 16.34, -3.77, 1.78], ["Cu", 12.73, -9.05, 3.65], ["Cu", 14.5, -7.24, 3.63], ["Cu", 16.32, -5.49, 3.62], ["Cu", 3.61, -5.44, -5.41], ["Cu", 5.39, -3.65, -5.4], ["Cu", 7.25, -1.83, -5.32], ["Cu", 3.61, -7.23, -3.6], ["Cu", 5.42, -5.44, -3.62], ["Cu", 7.21, -3.64, -3.61], ["Cu", 9.06, -1.77, -3.63], ["Cu", 10.89, 0.05, -3.62], ["Cu", 12.69, 1.83, -3.62], ["Cu", 5.43, -7.26, -1.85], ["Cu", 7.21, -5.45, -1.84], ["Cu", 8.95, -3.62, -1.86], ["Cu", 10.87, -1.66, -1.84], ["Cu", 12.7, 0.04, -1.83], ["Cu", 5.44, -9.1, -0.04], ["Cu", 7.22, -7.29, -0.05], ["Cu", 8.95, -5.46, -0.04], ["Cu", 10.87, -3.6, 0.04], ["Cu", 12.7, -1.81, -0.04], ["Cu", 14.49, 0.01, -0.06], ["Cu", 5.46, -10.93, 1.8], ["Cu", 7.23, -9.14, 1.78], ["Cu", 9.02, -7.29, 1.69], ["Cu", 10.89, -5.45, 1.96], ["Cu", 12.69, -3.67, 1.82], ["Cu", 14.42, -1.85, 1.74], ["Cu", 7.21, -10.92, 3.63], ["Cu", 9.03, -9.21, 3.63], ["Cu", 11.01, -7.26, 3.67], ["Cu", 12.73, -5.46, 3.66], ["Cu", 14.51, -3.75, 3.64], ["Cu", 12.72, -7.25, 5.45], ["Cu", 14.51, -5.46, 5.45], ["Cu", 16.32, -3.68, 5.47], ["Cu", 14.49, 1.8, -5.42], ["Cu", 3.61, -3.64, -3.63], ["Cu", 5.42, -1.84, -3.6], ["Cu", 7.26, 0.0, -3.59], ["Cu", 3.63, -5.43, -1.86], ["Cu", 5.44, -3.65, -1.84], ["Cu", 7.24, -1.79, -1.85], ["Cu", 9.04, 0.04, -1.83], ["Cu", 10.88, 1.83, -1.81], ["Cu", 12.67, 3.62, -1.81], ["Cu", 3.62, -7.24, -0.16], ["Cu", 5.46, -5.46, -0.05], ["Cu", 7.23, -3.63, -0.05], ["Cu", 9.02, -1.8, -0.04], ["Cu", 10.85, 0.05, -0.09], ["Cu", 12.68, 1.84, -0.03], ["Cu", 5.58, -7.31, 1.8], ["Cu", 7.25, -5.45, 1.78], ["Cu", 9.06, -3.65, 1.8], ["Cu", 10.87, -1.89, 1.78], ["Cu", 12.77, 0.04, 1.75], ["Cu", 5.44, -9.13, 3.63], ["Cu", 7.2, -7.32, 3.65], ["Cu", 9.06, -5.39, 3.68], ["Cu", 10.88, -3.68, 3.68], ["Cu", 12.52, -1.84, 3.63], ["Cu", 14.48, 0.09, 3.63], ["Cu", 5.42, -10.9, 5.41], ["Cu", 7.23, -9.1, 5.43], ["Cu", 9.05, -7.26, 5.53], ["Cu", 10.91, -5.43, 5.47], ["Cu", 12.7, -3.64, 5.47], ["Cu", 14.53, -1.84, 5.59], ["Cu", 10.88, -7.25, 7.23], ["Cu", 12.71, -5.44, 7.22], ["Cu", 14.5, -3.65, 7.27], ["Cu", 1.8, -3.63, -1.84], ["Cu", 3.62, -1.82, -1.91], ["Cu", 5.43, 0.01, -1.82], ["Cu", 3.62, -3.71, -0.07], ["Cu", 5.53, -1.8, -0.05], ["Cu", 7.24, 0.02, -0.05], ["Cu", 9.06, 1.85, -0.03], ["Cu", 10.88, 3.65, -0.01], ["Cu", 3.61, -5.38, 1.79], ["Cu", 5.43, -3.63, 1.7], ["Cu", 7.26, -1.81, 1.71], ["Cu", 8.95, 0.03, 1.8], ["Cu", 10.87, 1.93, 1.8], ["Cu", 3.69, -7.3, 3.69], ["Cu", 5.47, -5.58, 3.65], ["Cu", 7.31, -3.69, 3.64], ["Cu", 9.22, -1.86, 3.66], ["Cu", 10.85, 0.04, 3.74], ["Cu", 5.44, -7.3, 5.48], ["Cu", 7.24, -5.45, 5.49], ["Cu", 9.08, -3.64, 5.5], ["Cu", 10.88, -1.84, 5.51], ["Cu", 5.42, -9.07, 7.22], ["Cu", 7.23, -7.25, 7.24], ["Cu", 9.05, -5.44, 7.24], ["Cu", 1.7, -1.79, -0.01], ["Cu", 3.61, 0.11, 0.0], ["Cu", 5.42, 1.83, -0.04], ["Cu", 1.8, -3.58, 1.77], ["Cu", 3.58, -1.73, 1.9], ["Cu", 5.42, 0.05, 1.79], ["Cu", 3.48, -3.56, 3.63], ["Cu", 3.63, -5.45, 5.48], ["Cu", 3.65, -7.27, 7.27], ["Cu", 19.91, -10.86, -1.81]]}, "run_times": ["relaxations with the learned potential PET-MAD, and not DFT, 5 runs (59 to 220 atoms): 27 to 51 s each on 4 vCPUs (AMD EPYC).", "PBEsol relaxation, in VASP, 4 runs (208 to 220 atoms): 1,709 to 5,157 s each on 32 vCPUs (AMD EPYC).", "r²SCAN single point with optical matrix elements, in VASP, 6 runs (208 to 220 atoms): 2,361 to 4,952 s each on 32 vCPUs (AMD EPYC).", "PBEsol single point with optical matrix elements, in VASP, 6 runs (208 to 220 atoms): 2,108 to 4,679 s each on 32 vCPUs (AMD EPYC, Intel Xeon).", "LDA single point with optical matrix elements, in VASP, 6 runs (208 to 220 atoms): 1,741 to 4,234 s each on 32 vCPUs (AMD EPYC)."]}